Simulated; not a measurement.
{"formula": "Cs2LiFe3F12", "space_group": "R-3m", "property": "band gap", "method": {"name": "HSE06, without phonons or spin–orbit coupling", "program": "dft", "known_error": "In our tests on 44 magnetic insulators of 3d metals, HSE06 missed the measured gap, mostly an edge of absorption, by 0.7 eV on average, and was usually too wide."}, "notes": ["The least direct gap is taken within one spin.", "Excitations within a partly filled d shell can absorb light far below this gap.", "Coordinates of k are in the reciprocal axes of the conventional cell.", "The remaining notes are on the crystal's structure and ground state.", "r²SCAN+U can choose the wrong magnetic order, or give one to a crystal that really has none."], "caution": "The crystal's structure or ground state is in some doubt; see the notes after the results.", "structure": {"cell": {"a": 7.384, "c": 17.695}, "sites": [["Cs", "6c", 0, 0, 0.3681], ["Li", "3a", 0, 0, 0], ["Fe", "9d", 0.5, 0, 0.5], ["F", "18h", 0.1281, 0.8719, 0.1888], ["F", "18h", 0.1319, 0.8681, 0.9361]], "relaxed_in": "r²SCAN+U (U = 2.5 eV on Fe)", "starting_structure": "a guess, made by putting other elements into another crystal's structure, and relaxing or resizing it with learned potentials"}, "values": {"band_gap_eV": 4.25, "gap_type": "between opposite spins", "valence_top_at": "zone-boundary point k = (0.5, 0, 0.5)", "conduction_bottom_at": "zone-boundary point k = (0, 0.5, 1)", "least_direct_gap_eV": 4.46, "least_direct_gap_at": "zone-boundary point k = (0.5, 0, 0.5)", "sizes_of_the_largest_moments_within_atomic_spheres_μB": {"Fe": 4.06, "F": 0.14}}, "ground_state": {"method": "r²SCAN+U", "program": "dft", "energy_above_hull_meV_per_atom": 0, "band_gap_eV": 2.97, "magnetic_order": "ferrimagnetic", "kind_of_order_is_decided_in_this_method": false}, "notes_on_the_results": {"notes": ["The valence top is in the majority spin, and the conduction bottom in the other.", "The remaining notes are on the crystal's structure and ground state.", "The magnetic order is undecided, since the lowest states are too close to rank with confidence.", "The gap depends on the order: in r²SCAN+U and on the same k-points, another state, with opposed spins and no net moment, has a gap that is 0.24 eV wider.", "A non-collinear magnetic order, of which none was calculated, is likely to be lower.", "In its magnetic order, a distortion shifts atoms by up to 0.02 Å, which is averaged out in the structure that is given."]}, "run_times": {"this_property": ["HSE06 single point with band energies (18 atoms, 3×3×3 k-mesh, bands at 6 k-points, spin-polarised): 69 s on 16 vCPUs (Intel Xeon)."]}}